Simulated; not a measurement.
{"material": "amorphous SiO₂/largely crystalline HfO₂ with an oxide layer of 75% Sc and 25% Sm", "family": "dipole layers between amorphous silica and largely crystalline hafnia", "design": {"dopant": "Sm", "codopant": "Sc", "share": 75}, "added_cations_1e14_per_cm2": {"Sc": 5.44, "Sm": 1.81}, "method": "Learned potentials made this structure. NEP89 quenched the two films, and PET-MAD relaxed them, and then, with every mass set to 25 u, melted the middle of the stack at 5000 K, held it at 3200 K for 4.5 ps, cooled it to 1400 K in 9 ps and then to 100 K, and relaxed it. r²SCAN in our DFT code at 500 eV (PAW, Γ point, dipole correction) then relaxed it for up to 12 steps, towards 0.12 eV/Å. Atoms tagged 0 stayed where the potentials put them, and those tagged 2 moved as one body. The undoped stacks' and crystalline oxides' values were calculated beforehand in our DFT code, with the same PAW files. A threshold shift is the vacuum step of a blank, which is the same stack with a layer of HfO₂, less this stack's. The learned potential is poor for open 4f shells, so it melted Y in place of Sm, and only the DFT relaxation tells the two apart. There Sm is trivalent, with its 4f electrons held in the core, so their levels are left out of the gap.", "check_against_measurements": "This method missed its check: for six elements, differences between mean shifts were 0.32 V off, where 0.25 was allowed and predicting no change gives 0.44. That supports a large change's direction, and not its size. The other quantities are unchecked. Measured with Sc alone, in other stacks: −0.05 V for a whole film of its oxide, with fixed charge taken out (Adachi et al., ECS Transactions 11(4), 157, 2007). No measured shift was compared for Sm.", "limits": "There is no silicon channel, gate metal or fixed charge, and the layer was put at the interface by hand. The potentials have no explicit long-range electrostatics. PET-MAD's energies favour large dipoles more than r²SCAN's do, so it probably exaggerates differences between layers. The slab's free faces can set its gap. The melt's height is fixed by an assumed volume for each oxide, which the added thickness mostly repeats.", "note": "This is one small glass. Its step scatters from glass to glass by 0.6 to 1.2 V, depending on the layer, so only the mean of many is a prediction. A state's shares are as our DFT code divides it among the atoms, and another division would give other shares.", "caution": "Some of these results are doubtful; see the notes after them.", "zero_of_the_shifts": "The blank only adds HfO₂ to HfO₂, which should shift nothing, yet its vacuum step lies 0.26 ± 0.05 V from that of the stack with no layer, for an unknown cause. So the zero of these shifts is unsure by about that much, and those from the blank were mostly more negative than the measured ones. This layer's mean shift is negative from the blank and positive from the stack with no layer, so the calculation doesn't show which way it moves a threshold.", "threshold_shift_of_all_cells_V": {"mean": -0.193, "standard_error": 0.064, "cells": 128, "mean_from_the_stack_with_no_layer": 0.072}, "r2SCAN": {"vacuum_step_hafnia_less_silica_eV": -1.336, "slab_gap_eV": 4.544, "highest_filled_state_shares": {"Si": 0.0, "O": 0.95, "Hf": 0.04, "Sc": 0.0, "Sm": 0.0}, "lowest_empty_state_shares": {"Si": 0.0, "O": 0.33, "Hf": 0.22, "Sc": 0.36, "Sm": 0.09}, "threshold_shift_V": -0.806, "largest_force_left_eV_per_angstrom": 0.103, "dopants": {"Sc": {"effective_coordination_number": 4.39, "oxygen_bond_angstrom": 2.066, "share_of_its_oxygens_on_Si": 0.61, "share_of_its_oxygens_on_Hf": 0.39}, "Sm": {"effective_coordination_number": 5.98, "oxygen_bond_angstrom": 2.358, "share_of_its_oxygens_on_Si": 0.23, "share_of_its_oxygens_on_Hf": 0.69}}, "Si_O_Si_bridges": 41, "oxygens_on_one_Si": 14, "O_O_bonds": 0}, "structure_from_the_learned_potentials": {"cell_angstrom": [10.5, 10.5, 29.0], "elements": "Si Si O O O Si O Si Si O O Si O O Si O O O O O O Si O O Si Si Si Si O O O Si O O O O Si O Si O O O O O Si O O O Si O O Si O Si O O Si O O O Si O Si O O O O O Si O Si O Hf O Hf O O O O O O O O O Hf Hf Hf Hf O O O O O O O Hf Hf Hf O O O O O Hf Hf O O O O Hf O Hf O O O Hf O Hf Hf O Hf O O Hf O O O O Hf Hf Hf O Hf O O O O O Hf O Hf O O O O O O O O O O O Sc Sm Sc O O Sc O Sc Sc O Sc Sm", "tags": "11010011101110000100101101000010011000100000001101111100010111110011101111111111112121212122211211222122222122221212212212121221212111212111122211111111111111111111", "positions_angstrom": [[2.602, 6.758, 14.514], [5.737, 7.546, 9.615], [6.332, 1.3, 5.295], [3.55, 1.683, 11.825], [5.314, 8.679, 8.503], [4.929, 1.329, 6.149], [5.852, 0.575, 12.241], [7.043, 3.787, 10.454], [8.702, 2.968, 13.07], [9.841, 3.925, 7.022], [5.983, 2.47, 10.47], [5.227, 8.085, 14.887], [1.662, 5.478, 15.053], [1.359, 10.039, 5.542], [8.41, 9.022, 7.489], [3.289, 8.158, 5.722], [5.456, 6.79, 6.518], [6.217, 5.046, 11.022], [3.045, 9.826, 7.735], [9.927, 9.384, 7.06], [4.406, 6.681, 10.149], [8.284, 3.799, 7.484], [0.978, 0.465, 11.975], [9.902, 9.731, 13.808], [10.483, 0.13, 6.187], [9.932, 0.103, 12.438], [7.74, 1.018, 6.07], [6.879, 6.454, 7.213], [4.402, 2.863, 6.229], [0.426, 1.409, 7.057], [10.337, 4.978, 10.835], [3.821, 6.833, 6.501], [3.861, 0.31, 5.459], [7.738, 10.338, 17.775], [9.789, 3.996, 13.656], [8.003, 7.577, 6.884], [0.567, 2.962, 7.448], [3.082, 6.84, 7.98], [1.964, 1.784, 12.3], [7.867, 2.301, 7.056], [8.279, 9.181, 9.081], [9.19, 0.723, 5.316], [6.716, 6.516, 8.832], [3.444, 5.372, 5.875], [4.472, 10.071, 8.508], [1.948, 3.514, 6.874], [5.164, 1.615, 14.585], [4.478, 0.177, 10.009], [2.856, 9.693, 6.104], [3.24, 6.465, 13.067], [8.138, 3.68, 11.72], [3.392, 5.775, 9.164], [6.557, 8.301, 10.799], [5.911, 3.174, 14.636], [8.104, 3.951, 9.076], [0.556, 2.949, 9.066], [3.469, 4.04, 6.824], [8.894, 9.894, 11.406], [7.447, 10.14, 6.851], [2.349, 10.42, 15.997], [4.956, 1.306, 11.082], [4.74, 9.547, 14.225], [0.975, 4.018, 10.278], [1.443, 3.051, 11.466], [3.98, 4.497, 8.329], [5.157, 0.792, 7.682], [2.175, 5.116, 9.955], [7.218, 10.409, 14.432], [5.76, 0.23, 13.804], [7.414, 4.981, 6.788], [8.206, 8.636, 10.629], [8.88, 7.323, 11.248], [7.636, 6.378, 19.594], [2.409, 7.782, 20.002], [7.715, 1.136, 19.591], [2.177, 5.292, 19.33], [9.418, 0.017, 19.772], [5.251, 4.274, 13.737], [6.002, 10.445, 19.713], [9.231, 6.747, 14.266], [5.944, 7.782, 20.004], [9.364, 2.56, 20.055], [2.441, 9.517, 23.696], [7.714, 7.752, 18.157], [2.439, 2.833, 22.171], [2.604, 3.606, 18.254], [5.938, 8.082, 22.176], [9.361, 9.031, 18.275], [4.189, 6.679, 21.69], [5.988, 2.538, 19.959], [9.44, 9.513, 23.701], [7.688, 9.201, 21.884], [2.438, 1.457, 23.643], [9.497, 7.866, 20.023], [7.842, 2.441, 17.994], [4.191, 0.168, 23.268], [0.038, 6.64, 15.807], [9.388, 3.849, 18.305], [2.439, 6.707, 23.646], [0.689, 9.2, 21.88], [0.692, 6.68, 21.689], [6.278, 8.434, 16.069], [0.689, 3.95, 21.878], [5.939, 2.834, 22.171], [7.69, 0.166, 23.269], [2.437, 4.266, 23.697], [7.687, 6.681, 21.69], [0.51, 7.469, 17.781], [4.188, 1.43, 21.687], [7.69, 5.417, 23.269], [0.692, 1.429, 21.685], [9.439, 2.833, 22.17], [5.901, 5.274, 19.836], [5.94, 4.262, 23.7], [4.457, 10.363, 17.657], [4.189, 5.417, 23.272], [7.69, 1.429, 21.686], [5.976, 8.946, 18.174], [0.69, 5.416, 23.268], [9.44, 6.704, 23.644], [0.668, 1.143, 19.53], [4.19, 3.951, 21.883], [2.455, 0.071, 19.497], [9.439, 8.083, 22.175], [4.295, 7.752, 18.083], [4.192, 9.203, 21.879], [9.439, 1.453, 23.639], [7.63, 4.962, 18.067], [2.44, 8.083, 22.174], [4.256, 1.03, 19.571], [0.69, 0.168, 23.267], [2.442, 2.953, 16.331], [4.16, 6.407, 19.523], [0.661, 2.728, 18.272], [5.939, 9.511, 23.705], [1.45, 7.877, 14.956], [9.44, 4.264, 23.698], [9.59, 5.327, 19.626], [5.95, 3.826, 18.304], [0.448, 10.268, 17.799], [0.716, 6.611, 19.632], [5.94, 1.451, 23.638], [7.69, 3.951, 21.881], [5.936, 6.702, 23.646], [10.211, 4.743, 16.638], [7.459, 2.77, 14.158], [6.077, 3.289, 16.222], [9.243, 1.53, 12.732], [2.563, 2.547, 20.019], [6.095, 7.298, 13.74], [1.828, 2.093, 13.877], [9.463, 8.706, 16.137], [0.429, 10.298, 15.569], [2.528, 9.099, 17.829], [0.821, 3.34, 15.131], [10.008, 1.63, 15.682], [4.242, 4.896, 18.036], [5.108, 5.88, 12.56], [4.253, 2.335, 18.028], [9.333, 5.712, 12.256], [8.225, 8.493, 14.593], [3.908, 7.277, 15.4], [3.64, 1.33, 16.172], [7.936, 1.361, 16.059]]}, "structure_after_r2SCAN": {"cell_angstrom": [10.5, 10.5, 29.0], "elements": "Si Si O O O Si O Si Si O O Si O O Si O O O O O O Si O O Si Si Si Si O O O Si O O O O Si O Si O O O O O Si O O O Si O O Si O Si O O Si O O O Si O Si O O O O O Si O Si O Hf O Hf O O O O O O O O O Hf Hf Hf Hf O O O O O O O Hf Hf Hf O O O O O Hf Hf O O O O Hf O Hf O O O Hf O Hf Hf O Hf O O Hf O O O O Hf Hf Hf O Hf O O O O O Hf O Hf O O O O O O O O O O O Sc Sm Sc O O Sc O Sc Sc O Sc Sm", "tags": "11010011101110000100101101000010011000100000001101111100010111110011101111111111112121212122211211222122222122221212212212121221212111212111122211111111111111111111", "positions_angstrom": [[2.83, 6.649, 14.384], [5.748, 7.554, 9.612], [6.332, 1.3, 5.295], [3.686, 1.681, 11.789], [5.314, 8.679, 8.503], [4.929, 1.329, 6.149], [6.005, 0.464, 12.038], [7.104, 3.711, 10.406], [8.909, 2.858, 12.918], [9.841, 3.925, 7.022], [6.052, 2.41, 10.372], [5.515, 7.877, 14.684], [1.928, 5.35, 14.902], [1.359, 10.039, 5.542], [8.41, 9.022, 7.489], [3.289, 8.158, 5.722], [5.456, 6.79, 6.518], [6.275, 4.961, 10.944], [3.045, 9.826, 7.735], [9.927, 9.384, 7.06], [4.441, 6.664, 10.136], [8.284, 3.799, 7.484], [1.15, 0.362, 11.684], [10.198, 9.637, 13.632], [10.483, 0.13, 6.187], [10.142, 0.005, 12.262], [7.74, 1.018, 6.07], [6.879, 6.454, 7.213], [4.402, 2.863, 6.229], [0.426, 1.409, 7.057], [10.389, 4.945, 10.795], [3.821, 6.833, 6.501], [3.861, 0.31, 5.459], [8.082, 10.024, 17.6], [9.961, 3.885, 13.541], [8.003, 7.577, 6.884], [0.567, 2.962, 7.448], [3.082, 6.84, 7.98], [2.076, 1.677, 12.146], [7.867, 2.301, 7.056], [8.279, 9.181, 9.081], [9.19, 0.723, 5.316], [6.716, 6.516, 8.832], [3.444, 5.372, 5.875], [4.472, 10.071, 8.508], [1.948, 3.514, 6.874], [5.454, 1.369, 14.413], [4.444, 0.152, 9.993], [2.856, 9.693, 6.104], [3.394, 6.395, 12.916], [8.225, 3.592, 11.639], [3.413, 5.781, 9.162], [6.575, 8.305, 10.79], [6.141, 2.956, 14.472], [8.104, 3.951, 9.076], [0.556, 2.949, 9.066], [3.469, 4.04, 6.824], [9.01, 9.807, 11.34], [7.447, 10.14, 6.851], [2.694, 10.25, 15.731], [5.041, 1.265, 11.003], [5.007, 9.311, 13.992], [1.036, 3.994, 10.26], [1.563, 3.015, 11.417], [3.98, 4.497, 8.329], [5.157, 0.792, 7.682], [2.209, 5.114, 9.955], [7.481, 10.155, 14.092], [6.003, 0.008, 13.565], [7.414, 4.981, 6.788], [8.224, 8.591, 10.607], [8.85, 7.261, 11.235], [8.027, 6.054, 19.352], [2.795, 7.419, 19.767], [8.072, 0.786, 19.376], [2.521, 4.968, 19.071], [9.795, -0.326, 19.562], [5.395, 4.047, 13.634], [6.351, 10.091, 19.51], [9.494, 6.576, 14.098], [6.346, 7.433, 19.778], [9.746, 2.203, 19.814], [2.826, 9.126, 23.46], [8.094, 7.428, 17.902], [2.824, 2.442, 21.934], [2.969, 3.292, 18.037], [6.324, 7.691, 21.94], [9.722, 8.733, 18.06], [4.574, 6.287, 21.454], [6.342, 2.175, 19.75], [9.826, 9.122, 23.465], [8.074, 8.809, 21.647], [2.824, 1.066, 23.407], [9.854, 7.518, 19.797], [8.152, 2.145, 17.826], [4.576, -0.224, 23.032], [0.288, 6.418, 15.646], [9.745, 3.51, 18.09], [2.825, 6.316, 23.41], [1.075, 8.809, 21.644], [1.078, 6.288, 21.453], [6.62, 8.222, 15.817], [1.074, 3.559, 21.642], [6.325, 2.443, 21.934], [8.076, -0.225, 23.033], [2.822, 3.874, 23.461], [8.073, 6.289, 21.454], [0.805, 7.184, 17.572], [4.574, 1.038, 21.45], [8.075, 5.026, 23.033], [1.077, 1.037, 21.449], [9.825, 2.442, 21.934], [6.289, 4.938, 19.632], [6.326, 3.87, 23.463], [4.866, 10.054, 17.389], [4.574, 5.026, 23.035], [8.076, 1.038, 21.45], [6.362, 8.63, 17.961], [1.076, 5.025, 23.032], [9.825, 6.313, 23.407], [1.042, 0.813, 19.276], [4.575, 3.56, 21.646], [2.816, -0.276, 19.193], [9.825, 7.692, 21.938], [4.729, 7.395, 17.855], [4.578, 8.812, 21.643], [9.825, 1.062, 23.403], [7.996, 4.644, 17.848], [2.826, 7.692, 21.937], [4.607, 0.672, 19.334], [1.076, -0.224, 23.03], [2.798, 2.748, 16.094], [4.542, 6.072, 19.296], [1.035, 2.421, 18.039], [6.324, 9.12, 23.468], [1.708, 7.758, 14.899], [9.826, 3.872, 23.461], [9.977, 4.981, 19.393], [6.322, 3.505, 18.132], [0.773, 10.008, 17.535], [1.082, 6.286, 19.407], [6.326, 1.06, 23.402], [8.076, 3.56, 21.644], [6.322, 6.311, 23.409], [10.531, 4.502, 16.452], [7.666, 2.582, 13.961], [6.37, 3.018, 16.051], [9.49, 1.448, 12.551], [2.92, 2.184, 19.79], [6.304, 7.017, 13.553], [1.884, 1.812, 13.731], [9.757, 8.516, 15.918], [0.771, 10.159, 15.361], [2.896, 8.714, 17.441], [1.065, 3.137, 15.002], [10.293, 1.49, 15.562], [4.613, 4.574, 17.84], [5.213, 5.68, 12.47], [4.6, 2.018, 17.82], [9.34, 5.624, 12.192], [8.54, 8.329, 14.38], [4.16, 7.151, 15.26], [4.003, 1.103, 15.988], [8.18, 1.087, 15.834]]}, "notes_on_the_results": {"known_limit": "Where our DFT code holds a lanthanide's 4f shell in the core, it uses pslibrary's PAW files with an added f projector. That projector was set by agreement with VASP, so a repeat in VASP isn't wholly independent. "}, "run_times": ["melt and quench of 2 cells with the learned potential PET-MAD, 64 runs (164 atoms): 2,531 to 5,647 s each on 4 vCPUs (AMD EPYC, Intel Xeon).", "r²SCAN relaxation in our DFT code, 128 runs (164 atoms): 131 to 772 s each on 16 vCPUs (AMD EPYC, Intel Xeon).", "HSE06 single point in our DFT code, 4 runs (164 atoms): 539 to 1,003 s each on 16 vCPUs (AMD EPYC, Intel Xeon)."]}